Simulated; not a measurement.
{"formula": "Ba2In2O5", "space_group": "I-42m", "property": "dielectric response", "method": {"name": "r²SCAN perturbation theory, at 0 K", "program": "dft", "known_error": "In our tests against measurements, in r²SCAN, electronic permittivities of main-group and closed-shell compounds were typically 4% too high (65 crystals), and static ones under 20 were 4% off (85, mostly measured at room temperature)."}, "notes": ["The indices and the reflectance, at normal incidence, hold well below the gap and above the vibrations, and the polarisability is by Clausius and Mossotti's relation. A single permittivity is a mean over directions, and the single index and the reflectance follow from the mean electronic permittivity. The principal indices are listed lowest first, and the birefringence is their spread.", "Tensors have x along a and y in the plane of a and b, and a Born tensor is that of the atom at its site's listed position, with a row for each direction of the field. An element's sites are numbered in the structure's order.", "The listed frequencies are harmonic, at Γ and transverse, with each degenerate set given once. Stability away from Γ wasn't calculated.", "The static permittivity is for a cell that keeps its shape, so it leaves out any part from a piezoelectric strain.", "The remaining notes are on the crystal's structure and ground state.", "The gap of an oxide of Zn, Cd, In or tetravalent Sn in r²SCAN is often half the real one."], "caution": "The crystal's structure or ground state is in some doubt; see the notes after the results.", "structure": {"cell": {"a": 5.813, "c": 9.261}, "sites": [["Ba", "4c", 0, 0.5, 0], ["In", "4e", 0, 0, 0.2228], ["O", "2a", 0, 0, 0], ["O", "8i", 0.2252, 0.2252, 0.3172]], "relaxed_in": "r²SCAN", "starting_structure": "a calculated one from the Alexandria database"}, "values": {"static_permittivity": 16.2, "electronic_permittivity": 4.14, "ionic_permittivity": 12.1, "refractive_index": 2.04, "principal_refractive_indices": [2.014, 2.046, 2.046], "birefringence": 0.032, "reflectance_below_the_gap": 0.116, "electronic_polarisability_Å3_per_formula_unit": 19.1, "static_permittivity_tensor": [[16.9, 0, 0], [0, 16.9, 0], [0, 0, 14.7]], "electronic_permittivity_tensor": [[4.19, 0, 0], [0, 4.19, 0], [0, 0, 4.05]], "born_charges_e": [{"site": "Ba", "mean": 2.65, "tensor": [[2.31, 0, 0], [0, 2.77, 0], [0, 0, 2.85]]}, {"site": "In", "mean": 3.15, "tensor": [[3.31, -0.39, 0], [-0.39, 3.31, 0], [0, 0, 2.84]]}, {"site": "O1", "mean": -2.43, "tensor": [[-2.09, 0, 0], [0, -2.09, 0], [0, 0, -3.1]]}, {"site": "O2", "mean": -2.29, "tensor": [[-2.4, -0.33, -0.17], [-0.33, -2.4, -0.17], [-0.26, -0.26, -2.07]]}], "infrared_active_frequencies_cm-1": [105, 122, 126, 155, 158, 232, 238, 274, 557, 564, 697], "permittivity_that_each_adds": [0.26, 0.47, 1.8, 1.04, 3.2, 2.39, 1.48, 0.72, 0.42, 0.24, 0.03], "other_optical_frequencies_cm-1": [96, 214, 241, 246, 321, 506], "highest_polar_longitudinal_frequency_cm-1": 714}, "ground_state": {"method": "r²SCAN", "program": "dft", "energy_above_hull_meV_per_atom": 71, "magnetic_order": "none"}, "notes_on_the_results": {"notes": ["Of the 12.1 that the ions add to the mean permittivity, 3.20 comes from the vibration at 158 cm⁻¹ (kinetic energy 68% In, 21% O and 11% Ba), 2.39 from that at 232 cm⁻¹ (72% O and 27% In) and 1.80 from that at 126 cm⁻¹ (53% Ba, 32% In and 15% O). The lowest vibration that adds 0.1 or more is at 105 cm⁻¹ (76% Ba and 18% In), and adds 0.26. The polar vibrations' mean frequency, weighted by what each adds and taken over inverse squares, is 169 cm⁻¹.", "The lowest optical vibration's kinetic energy is 100% Ba, and the highest one's 99% O.", "The remaining notes are on the crystal's structure and ground state.", "Another structure of this formula, one from the Materials Project in space group Ima2, lies 70 meV per atom below the crystal."]}, "run_times": {"this_property": ["r²SCAN DFPT Γ-point phonons, permittivity and Born charges with their ground state (9 atoms, 5×5×5 k-mesh, further k-points of its own for the field's response): 20 s on 16 vCPUs (Intel Xeon)."]}}